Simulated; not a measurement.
{"formula": "Gd5Bi3", "space_group": "P6_3/mcm", "property": "orbital make-up of the electronic states", "method": {"name": "r²SCAN+rVV10, with Löwdin's projections of the states", "program": "our DFT code", "known_error": "In our tests on 61 crystals, our DFT code and VASP agreed within 0.05 eV on a centre and 1 point on a share nine times in ten, but another choice of orbitals often changes a share by 10 to 60% of itself, and typically moves a centre by 0.1 eV, or by 0.3 for an early metal's d and 0.7 for a metal's p."}, "notes": ["Our DFT code projects the states on free atoms' orbitals, made orthogonal by Löwdin's method, and our own script averages over energy, so counts and shares are approximate.", "A shell's centre is the mean energy of the middle 80% of its filled states, over all its element's atoms, and its marks are the means around their 10% and 90% points. Its count includes its share of the bonds, so a formally empty shell has one too.", "r²SCAN puts Gd's filled 4f states about 3 eV too high, and its empty ones too low.", "Energies are from the Fermi level, and states are counted down to −12 eV, or −17 for Gd 5d, Bi 6s and Bi 6p. A shell may have gaps between its marks, so its centre is a mean and needn't be a level. Weight in a distant band can pull a mark far out, and the centre too.", "Densities of states are of both spins, and are converged to about 5%, except beside narrow peaks and in dips. Those at the Fermi level are averaged over about 0.1 eV, so beside a steep edge they take in its tail.", "The rest of the states lies in shells that aren't named, such as most elements' outer s, or in no orbital, as between the atoms. Most metals' empty p shells aren't projected on, so their neighbours' counts and shares take in part of that weight.", "The d shell of Gd is wide enough to take in part of the neighbours' states, so its weight in the filled states and at the Fermi level can be too high.", "These states are calculated without spin–orbit coupling, which would split Bi 6p and Gd 4f.", "The remaining notes are on the crystal's structure and ground state.", "A non-collinear magnetic order, of which none was calculated, may be lower."], "caution": "The crystal's structure or ground state is in some doubt; see the notes after the results.", "structure": {"cell": {"a": 9.25, "c": 6.41}, "sites": [["Gd", "4d", "1/3", "2/3", 0], ["Gd", "6g", 0.2505, 0, 0.25], ["Bi", "6g", 0.6138, 0, 0.25]], "relaxed_in": "r²SCAN+rVV10", "starting_structure": "a calculated one from the Open Quantum Materials Database"}, "values": {"filled_shells": {"Gd 5d": {"electrons_per_atom": 2.2, "centre_eV": -2.05, "lower_mark_eV": null, "upper_mark_eV": -0.4}, "Gd 4f": {"electrons_per_atom": 7.0, "centre_eV": -5.97, "lower_mark_eV": -6.1, "upper_mark_eV": -5.8}, "Bi 6s": {"electrons_per_atom": 1.6, "centre_eV": -11.45, "lower_mark_eV": -11.9, "upper_mark_eV": -10.3}, "Bi 6p": {"electrons_per_atom": 3.6, "centre_eV": -3.05, "lower_mark_eV": -4.5, "upper_mark_eV": -1.8}}, "states_at_the_fermi_level_per_eV_per_atom": 0.37, "mean_states_per_eV_per_atom_in_ranges_from_the_fermi_level": {"−1.5 to 0 eV": 0.49, "−0.3 to 0 eV": 0.41, "0 to 0.3 eV": 0.42, "0 to 1.5 eV": 3.31}, "shares_at_the_fermi_level_percent": {"Gd 5d": 82, "Bi 6p": 7, "Gd 4f": 4, "Bi 6s": 1, "the rest": 7}, "states_at_the_fermi_level_per_eV_per_atom_of_its_element": {"Gd 5d": 0.49, "Gd 4f": 0.021, "Bi 6s": 0.005, "Bi 6p": 0.067}}, "ground_state": {"method": "r²SCAN+rVV10", "program": "our DFT code", "energy_above_hull_meV_per_atom": 0, "magnetic_order": "antiferromagnetic"}, "notes_on_the_results": {"notes": ["Part of Gd 5d lies far down, among the s bands, which pull its lower mark down to −6.5 eV, so that isn't given as a value.", "Within 1.5 eV of the Fermi level the density of states, per eV and atom and averaged over about 0.1 eV, is highest (9.11) at +1.15 eV. It stays above half of that from +0.98 to +1.48 eV. Within 1.5 eV of the Fermi level it is lowest (0.24) at the lower end of that range.", "The remaining notes are on the crystal's structure and ground state.", "In its magnetic order, a distortion strains the crystal by up to 0.4% and shifts atoms by up to 0.09 Å, which is averaged out in the structure that is given.", "r²SCAN+rVV10 can choose the wrong magnetic order in a metal."]}, "run_times": {"this_property": ["Our DFT code, r²SCAN+rVV10 single point with density of states (32 atoms, 72 k-points, 280-point k-mesh for the density of states, spin-polarised): 22 min on 16 vCPUs (AMD EPYC)."]}}